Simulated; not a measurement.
{"formula": "CsHg2AlSe4", "space_group": "I222", "property": "band gap", "method": {"name": "HSE06, without phonons or spin–orbit coupling, but for the values that name the coupling", "program": "dft", "known_error": "In our tests on 150 semiconductors to which it gave 1 to 4 eV, HSE06 missed the measured gap by 0.3 eV on average, and was up to about 1 eV too narrow in ionic ones."}, "notes": ["The change that spin–orbit coupling makes to the gap is from HSE06 made self-consistent with it.", "Coordinates of k are in the reciprocal axes of the conventional cell."], "values": {"band_gap_eV": 2.26, "gap_type": "indirect", "valence_top_at": "zone-boundary point k = (0, 0, 1)", "conduction_bottom_at": "Γ", "least_direct_gap_eV": 2.31, "least_direct_gap_at": "Γ", "band_gap_with_spin_orbit_eV": 2.25, "gap_type_with_spin_orbit": "direct, or nearly so", "least_direct_gap_with_spin_orbit_eV": 2.25}, "structure": {"cell": {"a": 6.664, "b": 8.314, "c": 9.054}, "sites": [["Cs", "2a", 0, 0, 0], ["Hg", "4j", 0, 0.5, 0.1734], ["Al", "2c", 0, 0, 0.5], ["Se", "8k", 0.1998, 0.1752, 0.3483]], "relaxed_in": "r²SCAN+rVV10", "starting_structure": "a calculated one from the Alexandria database"}, "ground_state": {"method": "r²SCAN+rVV10", "program": "dft", "energy_above_hull_meV_per_atom": 28, "band_gap_eV": 1.63, "band_gap_with_spin_orbit_eV": 1.62, "magnetic_order": "none"}, "run_times": {"this_property": ["HSE06 single point with band energies (8 atoms, 45 k-points, bands at 5 k-points): 41 s on 16 vCPUs (Intel Xeon).", "HSE06 single point (8 atoms, 16 k-points): 19 s on 16 vCPUs (Intel Xeon).", "HSE06+SOC single point (8 atoms, 16 k-points): 74 s on 16 vCPUs (Intel Xeon).", "Together these used 36 vCPU-minutes."]}}